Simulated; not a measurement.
{"formula": "Ir2GaAl", "space_group": "P4/mmm", "property": "plasma frequency and Fermi velocity", "method": {"name": "r²SCAN", "program": "The DFT code and BoltzTraP2 26.3.1", "known_error": "In our tests on 28 metals, its plasma frequencies missed the measured ones by 13% in the median and were mostly too high, most of all in the magnets Fe and FeSn, at 1.7 and 2.6 times the measured."}, "notes": ["BoltzTraP2 interpolated the bands from 16384 irreducible k-points. The sums over the Fermi surface are at 300 K, without spin–orbit coupling. The plasma frequency is Drude's, unscreened. All electrons are taken to have one mean free path λ, which isn't calculated. Correlations that make electrons heavier are left out."], "values": {"plasma_frequency_eV": 4.66, "rms_fermi_velocity_1e5_m_per_s": 7.0, "resistivity_times_mean_free_path_1e-16_ohm_m2": 20.3, "lowest_plasma_frequency_eV": 4.37, "highest_plasma_frequency_eV": 4.8, "resistivity_times_mean_free_path_along_best_axis_1e-16_ohm_m2": 19.4, "resistivity_times_mean_free_path_along_worst_axis_1e-16_ohm_m2": 22.2}, "structure": {"cell": {"a": 3.009, "c": 6.017}, "sites": [["Ir", "2g", 0, 0, 0.2522], ["Ga", "1c", 0.5, 0.5, 0], ["Al", "1d", 0.5, 0.5, 0.5]], "relaxed_in": "r²SCAN", "starting_structure": "a calculated one from the Alexandria database"}, "ground_state": {"method": "r²SCAN", "program": "dft", "energy_above_hull_meV_per_atom": 11, "magnetic_order": "none"}, "notes_on_the_results": {"notes": ["The plasma frequency is 4.80 eV in the ab plane and 4.37 along c, with a root mean square of 4.66. On their own k-mesh, these sums have 0.23 states per eV and atom at the Fermi level.", "The resistivity times λ is 19.4 × 10⁻¹⁶ Ω m² in the ab plane and 22.2 along c, with a harmonic mean of 20.3."]}, "run_times": {"this_property": ["r²SCAN single point with band energies, 8 runs (4 atoms, 810 k-points): from 7 s (bands at 135 k-points) to 12 s (bands at 816 k-points) on 4 vCPUs (AMD EPYC), summing to 78 s.", "r²SCAN single point with band energies, 10 runs (4 atoms, 810 k-points): from 8 s (bands at 2,176 k-points) to 11 s (bands at 2,730 k-points) on 16 vCPUs (AMD EPYC), summing to 94 s.", "BoltzTraP2, band interpolation and Boltzmann transport, 4 runs (4 atoms): from 8 s (5 bands, 135 irreducible k-points) to 57 s (6 bands, 2,176 irreducible k-points) on 4 vCPUs (AMD EPYC), summing to 98 s.", "BoltzTraP2, band interpolation and Boltzmann transport, 2 runs (4 atoms, 6 bands): 3.8 min (6,072 irreducible k-points) and 28 min (16,384 irreducible k-points) on 32 vCPUs (AMD EPYC).", "Together these used 17 vCPU-hours."]}}